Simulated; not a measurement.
{"formula": "Na2S", "space_group": "Fm-3m", "property": "point defect", "of": {"defect": "O on S's site"}, "method": {"name": "r²SCAN supercell at one k-point, searched from several starting structures in PBEsol, corrected for its size, and set against HSE06's band edges", "program": "VASP 6.6.1, with our DFT code for the band edges and the permittivity, and pydefect 0.10.1 for the correction", "known_error": "This sort of defect wasn't checked systematically, but donors' levels deeper than 0.1 eV were 0.4 eV from measured ones on average, and anion vacancies' 0.6 eV, and localised holes were up to 0.8 eV too deep; formation energies were 0.5 eV off for Schottky and Frenkel pairs, nearly all in halides, and a like calculation of neutral oxygen vacancies was 0.8 eV off."}, "notes": ["An electron that might trap itself beside it wasn't sought. Only the nearest neighbours are listed, so longer bonds may be left out. HSE06 often makes so wide a gap too narrow, by a few tenths of an eV or, in the widest, by over 2 eV, so levels may lie further from one edge or both than is given, and one just inside the true gap may be missed. The edges' error also passes into the formation energies of charged states, and of those with a shallow or localised carrier.", "The remaining notes are on the crystal's structure and ground state.", "The gap in r²SCAN is typically 20 to 30% too narrow, by our tests."], "caution": "The crystal's structure or ground state is in some doubt; see the notes after the results.", "structure": {"cell": {"a": 6.509}, "sites": [["Na", "8c", 0.25, 0.25, 0.25], ["S", "4a", 0, 0, 0]], "relaxed_in": "r²SCAN", "starting_structure": "a measured one from the Crystallography Open Database"}, "values": {"host_band_gap_eV": 3.53, "stable_charges": [1, 0], "transition_levels": [{"charges": "+1/0", "above_valence_band_eV": 0.83, "below_conduction_band_eV": 2.7, "kind": "hole localised at the defect"}], "formation_energy_with_fermi_level_at_valence_band_top_eV": {"+2": -0.1, "+1": -0.21, "0": 0.62}, "formation_energy_with_fermi_level_in_mid_gap_eV": 0.62, "growth_for_these_energies": {"favours_the_defect": "most", "chemical_potentials_from_elements_at_0_K_eV": {"O": -2.52, "S": -2.27}, "in_equilibrium_with": ["solid Na₂O from the Materials Project"]}, "unpaired_electrons": {"+1": 1, "0": 0}, "capture_of_a_carrier": {"charge_before": 1, "captures": "electron", "zero_phonon_line_eV": 2.7, "relaxation_energy_eV": 0.93, "mean_phonon_energy_meV": 25, "huang_rhys_factor": 37.8, "classical_barrier_to_nonradiative_capture_eV": 0.84, "emission_peak_if_radiative_eV": 1.77, "emission_width_at_300_K_eV": 0.53}}, "ground_state": {"method": "r²SCAN", "program": "our DFT code", "energy_above_hull_meV_per_atom": 0, "magnetic_order": "none"}, "notes_on_the_results": {"notes": ["Charges from +4 to −2 were calculated, in a supercell of 48 atoms whose images lie 11.3 Å apart. There, at one mean-value k-point, away from Γ, VASP relaxed 21 defect structures with PBEsol, and then, with r²SCAN, the best at each charge that the defect held. A relaxation stops, often at its first step in the second functional, once it is predicted to gain under 4 meV more in the first or 8 meV in the second, and that gain is counted. One that runs out of steps may have up to 50 meV left. The size correction (after Kumagai and Oba) uses a static permittivity of 6.2.", "Aligned by the mean electrostatic potential, HSE06's valence-band top lies 0.42 eV below r²SCAN's, and its conduction-band bottom level with r²SCAN's, whose gap is 3.11 eV with the supercell's settings. Unless it is said below, a deep level stays put while those edges move, so its depth changes by that edge's shift.", "At the level (+1/0) the hole is localised on a single O (one with 8 Na neighbours). Its energy is taken from the orbital that it empties, in the distorted cell with that orbital filled, since r²SCAN would spread it out, and moves with the valence-band top from r²SCAN to HSE06.", "At a charge of 0, it has 8 Na at 2.59 to 2.66 Å, where S had 8 Na at 2.82 Å. At a charge of +1 the defect has the localised hole. 94% of its orbital is on one O. The O's 8 bonds to Na, of 2.59 to 2.66 Å, lengthen by between 0.14 and 0.32 Å.", "At a charge of +2 it or the atoms near it can rearrange, but the best such structure that was found misses being stable by 0.11 eV where it comes nearest: it has 1 S at 1.72 Å and 2 Na at 2.23 Å, where S had 8 Na at 2.82 Å (of which 6 Na are now 4.34 to 5.63 Å away), and lies 3.6 Å off the site.", "At a charge of +1 the defect can capture an electron from the conduction-band bottom, which frees 2.70 eV. The atoms then move, by 3.0 amu^½ Å in mass-weighted distance, and give 0.93 eV to phonons, so the emission peaks at 1.77 eV. Of that relaxation, 0.31 eV is the correction for the cell's size, mostly for the ions' polarisation beyond it. The motion and its forces are only those within the cell. By the forces that set off that motion, the phonons' mean energy is 25 meV, and so the Huang–Rhys factor is 38. That makes the band 0.36 eV wide at half its height in the cold, and 0.53 eV at 300 K. The two states' parabolas cross 0.84 eV up, which is the classical barrier to capture without light. Any error in HSE06's gap passes into these energies. Stiff modes rule the phonons' mean energy, so the Huang–Rhys factor is a lower bound. In our tests in GaN, this method's emission peaks were 0.15 to 0.9 eV too low.", "By this method a hole also traps itself in the perfect crystal, by 0.32 eV, so no more than the rest of its depth binds it to the defect.", "O₂ is taken as no richer than at 1000 K and 1 bar, and all else is at 0 K. With the Fermi level less than 0.21 eV above the valence-band top its energy is below zero, so it would form until it had pushed the Fermi level back.", "The remaining notes are on the crystal's structure and ground state.", "Learned potentials relaxed some other structures of this formula and put them higher, and DFT didn't calculate them, so one may still be lower."]}, "run_times": {"this_property": ["Our DFT code, r²SCAN single point (3 atoms, 5×5×5 k-mesh): 5 s on 4 vCPUs (AMD EPYC).", "Our DFT code, HSE06 single point with band energies (3 atoms, 4×4×4 k-mesh, bands at 1 k-point): 8 s on 16 vCPUs (AMD EPYC).", "Our DFT code, r²SCAN single point with band energies (3 atoms, 7×7×7 k-mesh, bands at 4 k-points): 5 s on 4 vCPUs (AMD EPYC).", "Our DFT code, r²SCAN DFPT Γ-point phonons, permittivity and Born charges with their ground state (3 atoms, 5×5×5 k-mesh, further k-points of its own for the field's response): 16 s on 4 vCPUs (Intel Xeon).", "pydefect, finite-size charge corrections, 23 runs: 2 to 4 s each on 4 vCPUs, summing to 59 s.", "Its runs, timed or not, include those on the perfect crystal, and any on an element, but not those behind its hull of competing phases."]}}